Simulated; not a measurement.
{"formula": "Ca2B8O13(OH)2", "space_group": "P-1", "property": "spin–orbit splittings at the band edges", "method": {"name": "r²SCAN with spin–orbit coupling", "program": "dft", "known_error": "In our tests on 11 semiconductors with no atom heavier than tellurium, r²SCAN's split-off energies were typically 5% under the measured ones (in Carrier and Wei, arXiv:cond-mat/0403409), while its gaps are usually too narrow, and its spin splittings have had only one test against measurement (Sakano et al., arXiv:1205.3005)."}, "notes": ["The bands, and so the gap, were made self-consistent with spin–orbit coupling, with no atom moved.", "The crystal has an inversion, which with time reversal keeps every level twofold, so no band's spins are split.", "Coordinates of k are in the reciprocal axes of the conventional cell.", "The remaining notes are on the crystal's structure and ground state.", "The gap in r²SCAN is typically 20 to 30% too narrow, by our tests."], "structure": {"cell": {"a": 6.419, "b": 9.333, "c": 10.029, "alpha": 116.96, "beta": 90.79, "gamma": 99.08}, "sites": [["Ca", "2i", 0.0137, 0.176, 0.2196], ["Ca", "2i", 0.3262, 0.1833, 0.6699], ["H", "2i", 0.3265, 0.1421, 1.0036], ["H", "2i", 0.3393, 0.3616, 0.9911], ["B", "2i", 0.0682, 0.1921, 0.9218], ["B", "2i", 0.0811, 0.4036, 0.6272], ["B", "2i", 0.2286, 0.8278, 0.472], ["B", "2i", 0.247, 0.9411, 0.2798], ["B", "2i", 0.2653, 0.532, 0.3437], ["B", "2i", 0.2887, 0.7395, 0.0212], ["B", "2i", 0.4206, 0.6097, 0.7604], ["B", "2i", 0.4399, 0.8419, 0.6886], ["O", "2i", 0.0015, 0.2398, 0.5529], ["O", "2i", 0.0262, 0.9179, 0.2297], ["O", "2i", 0.0496, 0.4846, 0.3495], ["O", "2i", 0.0926, 0.7464, 0.9722], ["O", "2i", 0.1767, 0.0957, 0.9798], ["O", "2i", 0.2202, 0.3207, 0.9146], ["O", "2i", 0.2795, 0.9533, 0.4274], ["O", "2i", 0.2879, 0.4469, 0.6781], ["O", "2i", 0.2991, 0.908, 0.6356], ["O", "2i", 0.3387, 0.7236, 0.721], ["O", "2i", 0.3479, 0.1022, 0.2863], ["O", "2i", 0.3504, 0.6926, 0.3938], ["O", "2i", 0.3555, 0.8119, 0.1718], ["O", "2i", 0.3626, 0.4024, 0.2808], ["O", "2i", 0.4313, 0.6687, 0.923]], "relaxed_in": "r²SCAN", "starting_structure": "a measured one from the Crystallography Open Database"}, "values": {"r²SCAN_gap_without_the_coupling_eV": 6.2, "r²SCAN_gap_with_the_coupling_eV": 6.2, "valence_top_at": "near k = (0.37, 0.25, 0.04)", "conduction_bottom_at": "Γ", "valence_spin_splitting_meV": 0, "valence_spin_splitting_coefficient_α_eV_Å": 0, "conduction_spin_splitting_meV": 0, "conduction_spin_splitting_coefficient_α_eV_Å": 0}, "ground_state": {"method": "r²SCAN", "program": "dft", "energy_above_hull_meV_per_atom": 0, "magnetic_order": "none"}, "notes_on_the_results": {"notes": ["Without the coupling, neither edge is a threefold level that lies clear of the other bands, so no split-off energy is given."]}, "run_times": {"this_property": ["r²SCAN+SOC single point with band energies (54 atoms, 24 k-points, with a search for the band edges over many further k-points): 37 s on 16 vCPUs (AMD EPYC)."]}}